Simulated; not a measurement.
{"formula": "MgSO4", "space_group": "Cmcm", "property": "point defect", "of": {"defect": "Cu on Mg's site"}, "method": {"name": "HSE06 supercell at one k-point, with the atoms held where r²SCAN left them after a search in PBEsol, and corrected for its size", "program": "VASP 6.6.1, with our DFT code for the band gap and the permittivities, and pydefect 0.10.1 for the correction", "known_error": "Only two deep acceptors' levels were checked, which were 0.06 and 0.13 eV deeper than measured."}, "notes": ["Charges from +1 to −3 were calculated, in a supercell of 96 atoms whose images lie 10.4 Å apart. There, at one mean-value k-point, away from Γ, VASP relaxed 14 defect structures with PBEsol, and then, with r²SCAN, the best at each charge that the defect held. A relaxation stops, often at its first step in the second functional, once it is predicted to gain under 4 meV more in the first or 8 meV in the second, and that gain is counted. One that runs out of steps may have up to 50 meV left. The size correction (after Kumagai and Oba) uses a static permittivity of 5.0 to 8.6 by axis.", "Where Cu has a partly filled d or f shell, its levels are less sure, since its structures and spins are r²SCAN's, and a hybrid too can misplace such a shell.", "Each charge's spin was chosen in PBEsol, at a k-point that splits degenerate levels, so a higher one may be the true one. Only the nearest neighbours are listed, so longer bonds may be left out.", "The remaining notes are on the crystal's structure and ground state.", "The gap in r²SCAN is typically 20 to 30% too narrow, by our tests."], "caution": "Some of these results are doubtful; see the notes after them.", "structure": {"cell": {"a": 5.184, "b": 7.899, "c": 6.464}, "sites": [["Mg", "4a", 0, 0, 0], ["S", "4c", 0, 0.351, 0.25], ["O", "8f", 0, 0.2493, 0.0621], ["O", "8g", 0.2346, 0.4622, 0.25]], "relaxed_in": "r²SCAN", "starting_structure": "a measured one from the Crystallography Open Database"}, "values": {"host_band_gap_eV": 7.79, "stable_charges": [1, 0, -1], "transition_levels": [{"charges": "+1/0", "above_valence_band_eV": 0.04, "below_conduction_band_eV": 7.75}, {"charges": "0/-1", "above_valence_band_eV": 3.97, "below_conduction_band_eV": 3.82}]}, "ground_state": {"method": "r²SCAN", "program": "our DFT code", "energy_above_hull_meV_per_atom": 0, "magnetic_order": "none"}, "notes_on_the_results": {"notes": ["VASP then ran HSE06 on three of the defect's structures and on the perfect cell, with the atoms held. Those are the states that were stable in r²SCAN or might become so, and the hybrid hasn't tested any other charge. The valence-band top is the perfect cell's highest level, moved by r²SCAN's step from its k-point to the true top, and the gap of 7.8 eV is HSE06's by our DFT code.", "As the Fermi level rises through the gap, the defect's charge goes from +1 to 0, then −1. (+1/0) lies 0.04 eV above the valence-band top and 7.75 eV below the conduction-band bottom. (0/−1) lies 3.97 eV above the valence-band top and 3.82 eV below the conduction-band bottom.", "Counting from the valence-band top, the study from r²SCAN's energies, in the same gap, has (+1/0) at 0.97 eV; (0/−1) at 3.95 eV.", "At a charge of −1, it has 6 O at 2.05 to 2.32 Å, where Mg had 6 O at 2.01 to 2.14 Å. At a charge of 0, with one unpaired electron and 84% of the atoms' spin on one Cu, it has 6 O at 1.93 to 2.21 Å, where Mg had 6 O at 2.01 to 2.14 Å. At a charge of +1, with two unpaired electrons and 52% of the atoms' spin on one Cu, it has 6 O at 1.95 to 2.11 Å, where Mg had 6 O at 2.01 to 2.14 Å.", "The level (+1/0) lies so near the valence-band top that the charge +1 may not be stable. In the study in r²SCAN, the last hole at a charge of +1 is bound hardly more deeply, if at all, than one that traps itself in the perfect crystal, which gains 0.91 eV with its self-interaction avoided. So it may belong or pass to the host, and that charge may not be stable. HSE06 often makes so wide a gap too narrow, by a few tenths of an eV or, in the widest, by over 2 eV, so levels may lie further from one edge or both than is given, and one just inside the true gap may be missed."]}, "run_times": {"this_property": ["Our DFT code, r²SCAN single point (12 atoms, 72 k-points): 6 s on 4 vCPUs (AMD EPYC).", "Our DFT code, HSE06 single point with band energies (12 atoms, 48 k-points, bands at 1 k-point): 16 s on 16 vCPUs (AMD EPYC).", "Our DFT code, r²SCAN single point with band energies (12 atoms, 180 k-points, bands at 4 k-points): 10 s on 4 vCPUs (AMD EPYC).", "Our DFT code, r²SCAN DFPT Γ-point phonons, permittivity and Born charges with their ground state (12 atoms, 72 k-points, further k-points of its own for the field's response): 17 s on 16 vCPUs (AMD EPYC).", "pydefect, finite-size charge corrections, 16 runs: 2 to 4 s each on 4 vCPUs, summing to 44 s.", "Its runs, timed or not, include those on the perfect crystal, and the semilocal search for the defect's structures."]}}